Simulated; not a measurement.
{"formula": "C17H13Cl2NO4", "space_group": "P-1", "property": "effective masses", "method": {"name": "r²SCAN+rVV10 without spin–orbit coupling or phonons, as the bare bands' conductivity masses, averaged over each edge's carriers at 300 K", "program": "The DFT code and BoltzTraP2 26.3.1"}, "notes": ["A carrier's mass is the harmonic mean over directions.", "The distance to the next band is the least at one k-point, among the states within 0.1 eV of the edge.", "A density-of-states mass gives the effective density of states at 300 K, and can lie under the conductivity mass where a band isn't parabolic.", "Values are capped at 50 mₑ. A heavier mass is only rough, and the interpolation's noise can make it far too light.", "Coordinates of k are in the reciprocal axes of the conventional cell.", "The remaining notes are on the crystal's structure and ground state.", "In a crystal of molecules, the gap in r²SCAN+rVV10 was typically 35 to 45% narrower than by G₀W₀ in our tests."], "structure": {"cell": {"a": 7.65, "b": 7.99, "c": 13.688, "alpha": 100.44, "beta": 102.77, "gamma": 104.76}, "sites": [["C", "2i", 0.0101, 0.2055, 0.1494], ["C", "2i", 0.0162, 0.0153, 0.2681], ["C", "2i", 0.0819, 0.3793, 0.1325], ["C", "2i", 0.0897, 0.1784, 0.2457], ["C", "2i", 0.1356, 0.1175, 0.8024], ["C", "2i", 0.1432, 0.9293, 0.9228], ["C", "2i", 0.1665, 0.3879, 0.5644], ["C", "2i", 0.2139, 0.0873, 0.8969], ["C", "2i", 0.2163, 0.5132, 0.2066], ["C", "2i", 0.2347, 0.5469, 0.7322], ["C", "2i", 0.2744, 0.694, 0.1881], ["C", "2i", 0.3062, 0.4902, 0.3117], ["C", "2i", 0.3532, 0.3939, 0.575], ["C", "2i", 0.3802, 0.9208, 0.6264], ["C", "2i", 0.4234, 0.5619, 0.7494], ["C", "2i", 0.4887, 0.9894, 0.2663], ["C", "2i", 0.4843, 0.4832, 0.6696], ["H", "2i", 0.02, 0.4034, 0.0589], ["H", "2i", 0.0604, 0.3207, 0.491], ["H", "2i", 0.1321, 0.5748, 0.3766], ["H", "2i", 0.1931, 0.2421, 0.7836], ["H", "2i", 0.2049, 0.9061, 0.9964], ["H", "2i", 0.1836, 0.6054, 0.7936], ["H", "2i", 0.2581, 0.9696, 0.6137], ["H", "2i", 0.3314, 0.7763, 0.6156], ["H", "2i", 0.3642, 0.0339, 0.2514], ["H", "2i", 0.394, 0.3309, 0.5106], ["H", "2i", 0.4428, 0.9905, 0.7945], ["H", "2i", 0.453, 0.9478, 0.5682], ["H", "2i", 0.4781, 0.3656, 0.1759], ["O", "2i", 0.1905, 0.7402, 0.1167], ["O", "2i", 0.2368, 0.3007, 0.3172], ["O", "2i", 0.2718, 0.5944, 0.3911], ["O", "2i", 0.429, 0.8003, 0.2614], ["N", "2i", 0.1064, 0.4617, 0.6411], ["Cl", "2i", 0.1178, 0.9802, 0.3853], ["Cl", "2i", 0.411, 0.2537, 0.9808]], "relaxed_in": "r²SCAN+rVV10", "starting_structure": "a measured one from the Crystallography Open Database"}, "values": {"electron_mass_mₑ": 9.3, "electron_masses_by_direction_mₑ": {"at 10° from [110]": 4.0, "at 30° from [1−11]": 19, "at 8° from [011]": 43}, "electron_density_of_states_mass_mₑ": 9.1, "effective_density_of_conduction_states_at_300_K_per_cm3": 6.8e+20, "conduction_bottom_at": "zone-boundary point k = (0, 0.5, 0)", "distance_to_the_next_conduction_band_eV": 0.01, "hole_mass_mₑ": 16, "hole_masses_by_direction_mₑ": {"at 5° from [110]": 6.8, "at 4° from the normal to the ab plane": 29, "along [1−10]": "over 50"}, "hole_density_of_states_mass_mₑ": 11, "effective_density_of_valence_states_at_300_K_per_cm3": 9.2e+20, "valence_top_at": "zone-boundary point k = (−0.5, 0.5, 0.5)", "distance_to_the_next_valence_band_eV": 0.01}, "ground_state": {"method": "r²SCAN+rVV10", "program": "dft", "energy_above_hull_meV_per_atom": 294, "magnetic_order": "none"}, "notes_on_the_results": {"notes": ["Holes, whose edge lies at the zone-boundary point k = (−0.5, 0.5, 0.5): 6.77 mₑ at 5° from [110], 29.2 at 4° from the normal to the ab plane and 88 along [1−10], with a harmonic mean of 15.5. Their density-of-states mass, with all bands and valleys, is 11.1 mₑ. At the edge's own wavevector, the next band lies 0.06 eV lower. Among the states within 0.1 eV of the edge, that vertical distance falls to about 0.01 eV.", "The remaining notes are on the crystal's structure and ground state.", "Its volume ends 7% smaller than in the measured structure from which it began. The calculation leaves out thermal and zero-point expansion."], "on_the_method": {"known_error": "We have no test on crystals of molecules or on bands as narrow as its electrons' and holes', whose masses depend strongly on the functional, and whose real carriers often hop as small polarons."}}, "run_times": {"this_property": ["r²SCAN+rVV10 single point with band energies, 5 runs (74 atoms, 18 k-points): from 31 s (bands at 1 k-point) to 2.8 min (bands at 320 k-points) on 16 vCPUs (Intel Xeon), summing to 7.6 min.", "BoltzTraP2, band interpolation and Boltzmann transport (74 atoms, 4 bands, 263 irreducible k-points): 2 s on 4 vCPUs (AMD EPYC).", "Together these used 2.0 vCPU-hours."]}}